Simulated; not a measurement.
{"formula": "TiV6Mo3", "space_group": "P2_1/m", "property": "magnetic ground state among collinear orders", "method": {"name": "r²SCAN", "program": "dft", "known_error": "On metals of V to Ni other than oxides and halides in our tests, it told rightly whether a magnet has a net moment or is an antiferromagnet in 82 of 96, made strong magnets' net moments 14% too large on average, and gave moments to 13 of 22 that have no magnetic order. Its competing phases and elements may have used any of our builds. Put on one zero, their energies agreed within 0.13 meV per atom in nine of ten, but about one magnetic run in fifty ended in another state."}, "notes": ["The moments are spins alone, and a site's is that within a sphere whose radius is about 0.4 of its atom's shortest bond.", "A label such as V1 counts that element's sites, in the structure's order.", "Plain r²SCAN's moments in the antiferromagnetic metals that we tested were about right where the measured ones are large, but 1 to 2 μB too high where those are about 2 μB or less. Plain r²SCAN also gives moments, small or large, to many metals that have no magnetic order."], "caution": "Some of these results are doubtful; see the notes after them.", "values": {"magnetic_order": "antiferromagnetic", "kind_of_order_is_decided_in_this_method": true, "net_moment_μB_per_formula_unit": 0.0, "site_moments_μB": {"Ti": [0.27, -0.27], "V1": [0.21, -0.21], "V2": [0.17, -0.17], "V3": [0.09, -0.09], "V4": [0.39, -0.39], "V5": [0.89, -0.89], "V6": [0.35, -0.35], "Mo3": [0.05, -0.05]}, "list_of_orders": [{"order": "the ground state's order (spins opposed in all of the V4–V5 pairs at 2.62 Å)", "energy_meV_per_magnetic_atom": -8.2}, {"order": "parallel spins (0.5 μB on only 2/3 of the V)", "energy_meV_per_magnetic_atom": 0}, {"order": "no moments", "energy_meV_per_magnetic_atom": 2.7}]}, "structure": {"cell": {"a": 7.541, "b": 4.286, "c": 9.2, "beta": 105.73}, "sites": [["Ti", "2e", 0.0493, 0.25, 0.3994], ["V", "2e", 0.1619, 0.25, 0.7112], ["V", "2e", 0.3511, 0.25, 0.2986], ["V", "2e", 0.552, 0.25, 0.9011], ["V", "2e", 0.737, 0.25, 0.4954], ["V", "2e", 0.8556, 0.25, 0.7913], ["V", "2e", 0.9468, 0.25, 0.0951], ["Mo", "2e", 0.2448, 0.25, 0.0056], ["Mo", "2e", 0.4514, 0.25, 0.6016], ["Mo", "2e", 0.6513, 0.25, 0.1975]], "relaxed_in": "r²SCAN", "starting_structure": "a calculated one from the Alexandria database"}, "ground_state": {"method": "r²SCAN", "program": "dft", "energy_above_hull_meV_per_atom": 29}, "notes_on_the_results": {"notes": ["By their coarse meshes of k-points, the list's energies can be several meV off.", "Spins are parallel out to 4.29 Å, and opposed in all of the V5–V5 pairs at 4.42 Å. That leaves out the V atoms with smaller moments. The spins form alternating (001) layers, 3.7 to 5.2 Å apart.", "This is the lowest state found from 17 collinear starts. The list's distances and energies, per magnetic atom, are from rougher runs with fewer k-points, on the structure relaxed from parallel spins. With the two compared states relaxed and with the full k-points, this state lies 12.8 meV per magnetic atom below parallel spins. The atoms that count as magnetic here are 1/6 of the V."]}}